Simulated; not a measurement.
{"formula": "IrTe2", "space_group": "P-1", "property": "one free layer's structure and bands, and the energy to peel it off the crystal", "method": {"name": "r²SCAN+rVV10", "program": "dft", "known_error": "In our tests its exfoliation energies lay within the wide scatter of measurements for three crystals and 35% under the one measurement for a fourth, and of gapless layers only graphene has been compared, whose work function it put 0.3 eV too low."}, "notes": ["Energies are for each Å² that the layer has in the crystal.", "The layer's values leave out spin–orbit coupling.", "The shortest contact between the crystal's layers is Te–Te.", "The layer was relaxed with about 14 Å of vacuum between its images, keeping its symmetry, and wasn't tested for distortions or unstable vibrations. Its cell is converged to about 0.3% by its stress, with any steps made between relaxations in fixed cells.", "The space group and the ground state are the bulk crystal's, as are the sizes of the errors in the later notes, though their warnings about the method hold for the layer too.", "The remaining notes are on the crystal's structure and ground state.", "A real form can lie above another if it is made at high pressure or temperature. DFT can also misrank two forms, as r²SCAN puts rutile above anatase, and hcp Co above bcc."], "structure": {"free_layer": {"layer_group_in_its_standard_setting": "p-1", "cell": {"a": 3.867, "b": 16.296, "gamma": 94.64}, "columns": ["element", "x", "y", "height_Å"], "atoms": [["Ir", 0.8762, 0.5848, -0.075], ["Ir", 0.4373, 0.801, -0.006], ["Ir", 0.0, 0.0, 0.0], ["Ir", 0.5627, 0.1991, 0.006], ["Ir", 0.1238, 0.4152, 0.075], ["Te", 0.3491, 0.5312, -1.616], ["Te", 0.0407, 0.1346, -1.504], ["Te", 0.4778, 0.9344, -1.487], ["Te", 0.604, 0.3407, -1.387], ["Te", 0.9118, 0.7278, -1.382], ["Te", 0.0882, 0.2722, 1.382], ["Te", 0.396, 0.6593, 1.387], ["Te", 0.5222, 0.0656, 1.487], ["Te", 0.9593, 0.8654, 1.504], ["Te", 0.6509, 0.4688, 1.616]], "relaxed_in": "r²SCAN+rVV10"}, "bulk_crystal": {"cell": {"a": 3.971, "b": 6.71, "c": 14.524, "alpha": 97.97, "beta": 92.49, "gamma": 106.97}, "sites": [["Ir", "1a", 0, 0, 0], ["Ir", "2i", 0.1409, 0.4299, 0.5885], ["Ir", "2i", 0.4262, 0.7881, 0.2036], ["Te", "2i", 0.0528, 0.0542, 0.1841], ["Te", "2i", 0.2009, 0.4761, 0.7766], ["Te", "2i", 0.218, 0.3027, 0.4117], ["Te", "2i", 0.3693, 0.7314, 0.0179], ["Te", "2i", 0.4815, 0.8397, 0.3872]], "relaxed_in": "r²SCAN+rVV10", "starting_structure": "a calculated one from the Materials Project"}}, "values": {"exfoliation_energy_meV_per_Å2": 42.9, "exfoliation_energy_meV_per_atom": 190, "layer_band_gap_eV": 0.0, "layer_states_at_fermi_level_per_eV_per_atom": 0.47, "layer_work_function_eV": 5.08, "layer_magnetic_order": "none", "layer_thickness_between_outermost_nuclei_Å": 3.23, "layer_strain_when_freed_percent": {"least": -3.2, "greatest": -2.6}, "layer_spacing_in_the_crystal_Å": 5.48, "shortest_contact_between_layers_Å": 3.43}, "ground_state": {"method": "r²SCAN+rVV10", "program": "dft", "energy_above_hull_meV_per_atom": 32, "magnetic_order": "none"}, "notes_on_the_results": {"notes": ["The remaining notes are on the crystal's structure and ground state.", "The crystal lies 32 meV per atom above another structure of this formula, one from the Materials Project in space group C2/m."]}, "run_times": {"this_property": ["r²SCAN+rVV10 single point, 15 runs (15 atoms): from 25 s (56 k-points, cell with vacuum) to 1.7 min (672 k-points) on 16 vCPUs (AMD EPYC), summing to 18 min.", "r²SCAN+rVV10 relaxation in a fixed cell, 9 runs (15 atoms, 56 k-points, cell with vacuum): from 40 s (6 steps) to 74 s (9 steps) on 16 vCPUs (AMD EPYC), summing to 8.1 min.", "r²SCAN+rVV10 single point with band energies (15 atoms, 56 k-points, bands at 100 k-points, cell with vacuum): 65 s on 16 vCPUs (AMD EPYC).", "Together these used 7.2 vCPU-hours."]}}